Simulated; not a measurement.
{"formula": "Fe3Pd4Pt", "space_group": "Pmma", "property": "plasma frequency and Fermi velocity", "method": {"name": "r²SCAN", "program": "The DFT code and BoltzTraP2 26.3.1", "known_error": "In our tests on 28 metals, its plasma frequencies missed the measured ones by 13% in the median and were mostly too high, most of all in the magnets Fe and FeSn, at 1.7 and 2.6 times the measured."}, "notes": ["BoltzTraP2 interpolated the bands from 2784 irreducible k-points. The sums over the Fermi surface are at 300 K, without spin–orbit coupling. The plasma frequency is Drude's, unscreened. All electrons are taken to have one mean free path λ, which isn't calculated. Correlations that make electrons heavier are left out.", "These are the figures of the magnetic order that is given, and can change much with that order.", "The remaining notes are on the crystal's structure and ground state.", "r²SCAN puts the magnetic metals Cr, Fe and Co too low in energy beside many of their compounds, so one that has been made can seem unstable, most of all where that element is among its competing phases.", "r²SCAN can give a metal moments that are too large, or that the real one lacks, and can choose the wrong order."], "values": {"plasma_frequency_eV": 4.53, "rms_fermi_velocity_1e5_m_per_s": 5.14, "resistivity_times_mean_free_path_1e-16_ohm_m2": 15.5, "lowest_plasma_frequency_eV": 4.13, "highest_plasma_frequency_eV": 4.77, "resistivity_times_mean_free_path_along_best_axis_1e-16_ohm_m2": 13.4, "resistivity_times_mean_free_path_along_worst_axis_1e-16_ohm_m2": 22.1, "spin_polarisation_of_current_percent": 71}, "structure": {"cell": {"a": 8.82, "b": 5.447, "c": 4.704}, "sites": [["Fe", "2a", 0, 0, 0], ["Fe", "2e", 0.25, 0, 0.3267], ["Fe", "2f", 0.25, 0.5, 0.3199], ["Pd", "4h", 0, 0.2447, 0.5], ["Pd", "4k", 0.25, 0.2489, 0.8335], ["Pt", "2b", 0, 0.5, 0]], "relaxed_in": "r²SCAN", "starting_structure": "a calculated one from the Alexandria database"}, "ground_state": {"method": "r²SCAN", "program": "dft", "energy_above_hull_meV_per_atom": 58, "magnetic_order": "ferromagnetic"}, "notes_on_the_results": {"notes": ["The plasma frequency is 4.77 eV along b, 4.66 along a and 4.13 along c, with a root mean square of 4.53.", "The resistivity times λ is 13.4 × 10⁻¹⁶ Ω m² along a, 13.5 along b and 22.1 along c, with a harmonic mean of 15.5.", "The mean plasma frequency is 4.19 eV for the majority spin and 1.72 eV for the minority spin, which add in squares. In these sums the two spins have 0.14 and 0.28 states per eV and atom, with root-mean-square velocities of 8.35 and 2.38 × 10⁵ m/s. With one relaxation time, the current's spin polarisation is 71%, in favour of the majority spin."]}, "run_times": {"this_property": ["r²SCAN single point with band energies, 29 runs (16 atoms, 392 k-points, spin-polarised): from 35 s (bands at 232 k-points) to 3.2 min (bands at 206 k-points) on 16 vCPUs, summing to 40 min.", "BoltzTraP2, band interpolation and Boltzmann transport, 5 runs (16 atoms, 21 bands): from 20 s (72 irreducible k-points) to 54 s (2,784 irreducible k-points) on 4 vCPUs (Intel Xeon), summing to 2.4 min.", "Together these used 11 vCPU-hours."]}}